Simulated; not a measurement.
{"formula": "MnFe5Al6", "space_group": "Cmmm", "property": "surface energy and work function", "of": {"face": "(0 1 0)", "termination": "Fe2Al2, with MnFeAl2 at 1.88 Å beneath it as cut"}, "method": {"name": "r²SCAN on a slab", "program": "dft", "known_error": "In our r²SCAN tests on four faces of Fe and Ni, work functions were 0.25 to 1.0 eV too low, and Fe's mean surface energy matched measurement; other magnets' are untested."}, "notes": ["The slab was started in the crystal's magnetic order, and no other was tried at the face.", "The surface stress is rough: in our test on one face of a metal, it went from 0.8 to 1.9 N/m with the mesh and the thickness.", "The moments are sizes, for each element's outermost atoms, however deep those lie. Each is within a sphere whose radius is about 0.4 of its atom's shortest bond, so a change in that bond at the face changes the value by that alone.", "The cut breaks 28.9 Fe–Al (2.62 to 2.63 Å), 14.4 Al–Al (2.64 Å) and 14.4 Fe–Fe (2.61 to 2.64 Å) bonds per nm², for the two new faces together.", "The slab is bare and stoichiometric. A learned potential (PET-OMat) chose its cut and starting positions, from which r²SCAN relaxed it. A reconstruction may have been missed, and no other thickness was tried.", "The remaining notes are on the crystal's structure and ground state.", "A non-collinear magnetic order, of which none was calculated, may be lower.", "r²SCAN can give a metal moments that are too large, or that the real one lacks, and can choose the wrong order."], "caution": "The crystal's structure or ground state is in some doubt; see the notes after the results.", "structure": {"cell": {"a": 3.734, "b": 11.231, "c": 7.416}, "sites": [["Mn", "2a", 0, 0, 0], ["Fe", "2d", 0, 0, 0.5], ["Fe", "4i", 0, 0.3313, 0], ["Fe", "4j", 0, 0.3329, 0.5], ["Al", "4l", 0, 0.5, 0.2503], ["Al", "8n", 0, 0.1668, 0.2503]], "relaxed_in": "r²SCAN", "starting_structure": "a calculated one from the Alexandria database", "slab": {"atoms": 24, "thickness_A": 11.2, "surface_cell": {"a": 3.73, "b": 7.42, "gamma": 90.0}}}, "values": {"surface_energy_J_per_m2": 1.94, "work_function_eV": 4.59, "tensile_surface_stress_averaged_over_directions_N_per_m": 3.1, "outer_atoms_move_out_from_slab_middle_A": {"Fe": -0.1, "Al": 0.17}, "moment_within_spheres_of_topmost_atoms_μB": {"Fe": 2.72, "Mn": 3.19}, "their_moment_within_spheres_in_the_crystal_μB": {"Fe": 2.5, "Mn": 3.03}}, "ground_state": {"method": "r²SCAN", "program": "dft", "energy_above_hull_meV_per_atom": 0, "magnetic_order": "ferrimagnetic"}, "notes_on_the_results": {"notes": ["The remaining notes are on the crystal's structure and ground state.", "The crystal's relaxation moved far from the starting structure."]}, "run_times": {"this_property": ["The learned potential PET-OMat, first guess at the structure, which DFT may not use (12 atoms): 14 s on 4 vCPUs (AMD EPYC).", "The learned potential PET-OMat, screening and relaxations of candidate slabs, 4 runs: from 40 s (at most 96 atoms, 1 face) to 2.9 min (at most 96 atoms, 13 faces) on 16 vCPUs (AMD EPYC), summing to 6.8 min.", "r²SCAN relaxation in a fixed cell, 2 runs (spin-polarised, cell with vacuum): 88 s (24 atoms, 100 k-points, 5 steps) and 2.5 min (72 atoms, 20 k-points, 6 steps) on 16 vCPUs (Intel Xeon).", "r²SCAN relaxation in a fixed cell (24 atoms, 50 k-points, spin-polarised, cell with vacuum, 5 steps): 1.9 min on 4 vCPUs (Intel Xeon 6975P-C).", "r²SCAN single point, 3 runs (spin-polarised): from 38 s (24 atoms, 120 k-points, cell with vacuum) to 5.6 min (72 atoms, 42 k-points, cell with vacuum) on 16 vCPUs, summing to 7.0 min.", "r²SCAN single point, 2 runs (spin-polarised): 6.2 min (12 atoms, 2,025 k-points) and 8.1 min (24 atoms, 225 k-points, cell with vacuum) on 4 vCPUs.", "r²SCAN single point (12 atoms, 1,440 k-points, spin-polarised): 4 s on one H100 GPU.", "Together these used 5.8 vCPU-hours and 4 s of an H100.", "These runs were for 3 cuts of its faces together."]}}